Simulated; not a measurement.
{"step": "Si2Cl6* → 2 SiCl3*", "covered_by": "Cl*, 9 in the cell, or 5.7 a nm²", "face": "PtSi(011)", "about": "Part of a network of reactions for the thermal atomic layer deposition of PtSi on itself. The slab was cut from the crystal at rev-vdW-DF2's lattice (a = 5.657, b = 3.626, c = 5.967 Å), and is 8.2 Å thick, with its lowest 50% of atoms held and Si outermost. In rev-vdW-DF2 it had the lowest surface energy of 37 endings of 9 low-index faces that aren't polar, each in its smallest cell, at chemical potentials midway between those of the film's equilibria with its two neighbouring solids. In rev-vdW-DF2's tests of this slab with Cl, CO and an adatom, a finer k-mesh than the energies' moved an energy of adsorption by up to 0.02 eV (1.4%), and more held layers by 0.11 eV (9.7%), where the percentages are of those energies' mean size.", "method": "Plane-wave PAW DFT in our DFT code. rev-vdW-DF2 made the structures and vibrations, from starts that learned potentials proposed, and r²SCAN+rVV10, optB88-vdW and RPBE are single points on those structures. optB88-vdW is close kin to rev-vdW-DF2, so their agreement shows little. RPBE has no dispersion, so it binds large fragments too weakly, to the slab and to each other. A star marks what is adsorbed. Energies are electronic, with no zero-point energy unless they say so. PET-MAD ran with D3 dispersion. The slab is Pt48Si48, with its lowest 48 atoms held, in a cell of 1.58 nm² by 27.5 Å, with a dipole correction. Its k-mesh is 2×2 shifted for structures and 2×2 shifted for energies, which are extrapolated from a Gaussian smearing of 0.2 eV. Each energy had a search for lower electronic states. rev-vdW-DF2's also tested for a magnet, and the other methods have spin only where it found one. In a bond or a structure the slab's atoms are marked (s) and the layer's (l), and z is from the slab's highest atom under the layer alone. Atoms count as bonded within 1.22 times the sum of their covalent radii plus 0.1 Å, and hollows of different stacking aren't told apart. Wavenumbers are with the slab held still, so by the reduced mass the stretch of a bond to one of its atoms is too low, by up to about half where that atom is much the lighter. The layer is held still too, so the stretch of a heavy atom's bond to one of its light atoms can be several times too low. The layer's copies are spectators, and whatever the equation names is added to them. Every structure has that same count, which stay whole on the slab but are arranged anew, and its energy is taken against the layer alone, as its own search arranged it, which needn't be the lowest way. What is added can squeeze the spectators into the rest of a small cell, which can cost more than on a wide face at this coverage. Only a metal atom that is added, bare or in a complex, may bond to spectators, and not if one of its ligands is their like. Any other bond to one counts as another species, and so as another step. Whether such a layer would form, or last at a process's temperature, isn't tested here. Each reactant and product is at its lowest found, in a cell of its own with the whole layer. But Si2Cl6* was sought by landing the free molecule, so a lower form may lie behind a barrier. A path may pass through such a form, and the values still count from the given one.", "the_layer_alone_in_rev-vdW-DF2": {"copies_by_their_bonds": {"Cl to 1 Si": 8, "Cl to 1 Pt and 1 Si": 1}}, "search": "The learned potential PET-MAD began 18 scans and 40 guesses with the bonds half made, tried tops in 48 further arrangements of the spectators, and refined the lowest. DFT tried 2 of its lowest paths, and a lower one may exist. Moves between sites, of the spectators too, are taken to be faster than the step.", "known_errors": ["Against 15 barriers of small molecules on Ru, Rh, Ir and NiAl, derived from measurements (three are those of functionals that match molecular beams, one of them RPBE), the mean absolute error was 0.41 eV (46% of the mean size) in rev-vdW-DF2, 0.50 (55%) in r²SCAN+rVV10, 0.35 (39%) in optB88-vdW and 0.16 (18%) in RPBE. On average rev-vdW-DF2 put the 7 from the gas 0.56 eV (77%) too low, the 5 splittings on the surface 0.29 eV (31%) too low and the 3 recombinations 0.28 eV (22%) too high. In rev-vdW-DF2, 29 differences between them of over 0.2 eV (0.87 on average) were 58% off, and 86% had the right sign. So rev-vdW-DF2 missed our pass mark (0.2 eV and 25%, with differences under 50% off and 85% right in sign). RPBE met it. Trends between faces are barely tested. No measured case had a halogen, a precursor or a large ligand, or was on Mo or a silicide.", "That check is of clean faces. Among spectators only two values were checked, water's binding among O on Ru and CO's barrier to burning among O on Rh (with 0.44 of a layer, against the measured 0.5), and the mean absolute error was 0.18 eV (20% of the mean size) in rev-vdW-DF2, 0.33 (37%) in r²SCAN+rVV10, 0.18 (21%) in optB88-vdW and 0.27 (30%) in RPBE. These are too few for a pass.", "A lower arrangement may exist. A fragment that is no step's reactant has seldom had such a start.", "Of 161 random states and tops on covered faces, a search twice as long from another seed found one lower by over 0.1 eV for 29 (18%), by 1.12 eV at most, and only a higher one for 25. It found one for 1 of the 2 that had none.", "In 14 random cases with no spin in the narrower cells, VASP's r²SCAN+rVV10 gave the saddles' heights over their two ends within 0.008 eV of this program's on average (1.0% of their mean size), and 0.04 eV at worst."], "outcome": "The top is a saddle that was converged on DFT's forces, with a negative curvature along its mode. DFT relaxations from its two sides gave the structures before and after it. Those could stop at 0.05 eV/Å, so either may be a shelf and no true minimum.", "top_above_the_reactants_eV": {"covered": {"r²SCAN+rVV10": 3.99, "optB88-vdW": 3.76, "RPBE": 6.36}, "clean": {"rev-vdW-DF2": 0.45, "r²SCAN+rVV10": 0.43, "optB88-vdW": 0.51, "RPBE": 0.94}}, "top_above_the_free_molecule_eV": {"covered": {"r²SCAN+rVV10": 3.62, "optB88-vdW": 3.27, "RPBE": 6.55, "signs": "agree"}, "clean": {"rev-vdW-DF2": -0.05, "r²SCAN+rVV10": -0.14, "optB88-vdW": -0.16, "RPBE": 1.29}}, "rise_of_the_top_from_the_clean_face_eV": {"r²SCAN+rVV10": 3.76, "optB88-vdW": 3.42, "RPBE": 5.26, "signs": "agree"}, "rates": {"about": "By transition-state theory, at kT/h over the highest in free energy of the top and the two sides, with no tunnelling, diffusion or count of equivalent paths. Where two fragments meet, a constant is per site, and is to be multiplied by both coverages. The adsorbate's atoms vibrate harmonically on a rigid slab, with imaginary modes and those under 50 cm⁻¹ raised to that, which understates the entropy of what is loosely bound. They leave out the layer's own vibrations and the entropy of its arrangements. The products apart have no energy here, so no rise to them is counted.", "°C": [200, 300, 400], "forward": {"rev-vdW-DF2_zero_point_change_to_the_top_eV": -0.04, "rev-vdW-DF2_prefactor_over_the_top_at_300_°C_per_s": "2.7e+11", "log10_rate_constant_per_s": {"rev-vdW-DF2": [-27.5, -20.7, -15.9], "r²SCAN+rVV10": [-30.7, -23.3, -18.1], "optB88-vdW": [-28.2, -21.3, -16.4], "RPBE": [-55.9, -44.1, -35.9], "range": [28.4, 23.4, 20.0], "range_without_RPBE": [3.2, 2.6, 2.2]}}, "from_the_gas": {"about": "Of an ideal gas that is trapped at every collision, and then either leaves or takes this step, on 15 sites a nm². It assumes a free way to where the path begins, which may be a ready hole in the layer, so the real chance may be orders of magnitude lower.", "collisions_per_site_and_s_at_10_Pa": [4900.0, 4500.0, 4100.0], "log10_chance_per_collision_if_the_way_in_is_free": {"rev-vdW-DF2": [-41.5, -35.1, -30.6], "r²SCAN+rVV10": [-44.3, -37.4, -32.5], "optB88-vdW": [-40.5, -34.3, -29.9], "RPBE": [-75.5, -63.1, -54.4], "range": [35.0, 28.8, 24.5], "range_without_RPBE": [3.8, 3.1, 2.6]}}}, "in_rev-vdW-DF2": {"apart": {"Si2Cl6*": "it lies clear of the slab"}, "along_the_path": {"before": {"eV_against_the_top_on_the_structures_mesh": -3.5, "parting_Si2–Si5_Å": 2.34, "bonded": "it lies clear of the slab"}, "top": {"eV_against_the_top_on_the_structures_mesh": 0.0, "parting_Si2–Si5_Å": 2.97, "bonded": "Si to 1 Si; Cl to 1 Pt"}, "after": {"eV_against_the_top_on_the_structures_mesh": -0.82, "parting_Si2–Si5_Å": 4.21, "bonded": "Si to 1 Si; Si to 1 Pt"}}, "at_the_top": {"bonds_to_the_slab_Å": {"Si2–Si(s)": [2.46], "Cl6–Pt(s)": [2.6]}, "own_bonds_Å": {"Cl1–Si2": 2.09, "Si2–Cl3": 2.07, "Si2–Cl4": 2.08, "Si5–Cl6": 2.24, "Si5–Cl7": 2.2, "Si5–Cl8": 2.1}, "bader_charge_e": -0.42, "bader_charges_e": {"Cl1": -0.7, "Si2": 2.02, "Cl3": -0.71, "Cl4": -0.7, "Si5": 1.61, "Cl6": -0.6, "Cl7": -0.64, "Cl8": -0.7}, "work_function_eV": {"the_layer_alone": 5.52, "with_it": 5.92}, "wavenumbers_cm-1": "62i 35 44 63 79 83 95 100 110 112 127 131 157 167 191 204 214 260 309 350 425 471 497 533", "to_the_nearest_spectators_Å": ["Cl1–Cl(l) 3.10", "Cl1–Cl(l) 3.27", "Si5–Cl(l) 3.29"], "structure_Å": "Cl1 0.00 0.00 2.07; Si2 2.09 -0.06 2.18; Cl3 2.64 -1.91 2.93; Cl4 2.28 1.31 3.74; Si5 4.96 0.71 2.02; Cl6 5.70 -1.26 1.25; Cl7 6.49 2.15 1.37; Cl8 5.65 0.49 3.98; Si(s) 2.45 -0.23 -0.24; Pt(s) 6.55 -1.12 -1.20; Cl(l) -0.66 -2.98 1.53; Cl(l) 0.53 2.93 0.71; Cl(l) 3.43 3.59 1.58"}}, "notes": ["On the clean face, the reactants are still whole on both sides of the saddle, so it only changes how they're bound.", "The two faces' tops are bound in unlike ways, so their difference includes a change of path.", "In RPBE the reactant lies above the free molecule at this structure, so barriers and rates from that state mean little there."], "notes_on_the_results": {"doubts": ["Si2Cl6*, with the layer, moves an atom of the slab by about 0.77 Å, so it doesn't simply lie on the face as that was cut."]}, "run_times": ["a search for a fragment's layers with the learned potential PET-MAD (120 atoms): 2,849 s on 16 vCPUs (AMD EPYC).", "anneals by molecular dynamics, and relaxations with a learned potential, and not DFT (105 atoms): 107 s on one shared H100.", "relaxations with a learned potential, and not DFT (105 atoms): 1 s on one shared H100.", "rev-vdW-DF2 relaxation of a slab in our DFT code, 3 runs (105 atoms): 108 to 636 s each on 16 vCPUs (AMD EPYC, Intel Xeon).", "rev-vdW-DF2 single point on a slab in our DFT code, with a search for lower electronic states, 4 runs (105 to 113 atoms): 89 to 608 s each on 16 vCPUs (AMD EPYC, Intel Xeon).", "a search for a fragment's poses with the learned potential PET-MAD (104 atoms): 710 s on 16 vCPUs (AMD EPYC).", "a search for a step's saddles with the learned potential PET-MAD, 2 runs (104 to 113 atoms): 3,750 to 4,074 s each on 16 vCPUs (Intel Xeon).", "a search for a fragment's poses among spectators with the learned potential PET-MAD (113 atoms): 851 s on 16 vCPUs (AMD EPYC).", "rev-vdW-DF2 search for a saddle and its ends in our DFT code, with the learned potential PET-MAD choosing the steps, 2 runs (113 atoms): 1,258 to 12,918 s each on 16 vCPUs (AMD EPYC, Intel Xeon).", "r²SCAN+rVV10 single point on a slab in our DFT code, with a search for lower electronic states, 2 runs (105 to 113 atoms): 147 to 254 s each on 16 vCPUs (AMD EPYC, Intel Xeon).", "optB88-vdW single point on a slab in our DFT code, with a search for lower electronic states, 2 runs (105 to 113 atoms): 31 to 195 s each on 16 vCPUs (AMD EPYC, Intel Xeon).", "RPBE single point on a slab in our DFT code, with a search for lower electronic states, 2 runs (105 to 113 atoms): 33 to 97 s each on 16 vCPUs (AMD EPYC, Intel Xeon).", "rev-vdW-DF2 relaxation of a held top in our DFT code, with the learned potential PET-MAD choosing the steps (113 atoms): 315 s on 16 vCPUs (Intel Xeon).", "rev-vdW-DF2 force constants of an adsorbate by finite differences in our DFT code, 2 runs (113 atoms): 579 to 967 s each on 16 vCPUs (AMD EPYC, Intel Xeon)."]}